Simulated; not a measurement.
{"property": "cleavage", "host": "Ir", "host_structure": "fcc", "plane": "(3 1 1)", "series": ["The cleavage of fcc Ir", "The cleavage of fcc crystals on (3 1 1)"], "definition": "The work of separation is the energy to part the crystal at a cut, per unit area, and so is the sum of the two new faces' energies. The rigid one moves the two sides apart with no atom relaxed, and the traction is its slope with the opening. The cut is the one with the lowest relaxed work that was found in the plane's own cell, and the lowest work also counts any wider cell that was searched. Griffith's toughness is the stress intensity at which a sharp mode-I crack on this plane releases the lowest work, by anisotropic elasticity in plane strain. It is given as a range over the directions of the crack's front. It leaves out lattice trapping and plastic flow, so a ductile metal's real toughness is far higher. The z axis is the plane's normal, so a slab's upper face is (3 1 1).", "method": "r²SCAN in VASP 6.6.1 (a patched build), on 14 atoms that are 16.2 Å thick, in a cell of 2.72 × 4.71 Å at 73°, with about 12.5 Å of vacuum once they're apart. The learned potential PET-MAD ranked 1 cut of the plane's own cell, and searched the lowest for other forms, in 32 relaxations from shakes and bursts of heat. It searched 2 doubled cells and the 2×2 one likewise, for reconstructions and stepped cuts, in 271 more. r²SCAN then relaxed the starts that are listed, and every value and structure here is DFT's. No atom was added or removed, and a reconstruction of a longer period would be missed. Proposed forms in which a layer peels off, or a whole dense plane of a clean face slides onto other sites, were left out, since in a metastable crystal they begin another phase. The slab's middle, with 4 of its atoms, was held as in the crystal. The rest was relaxed on 108 k-points, and the energy is on 245 k-points, with Methfessel–Paxton smearing of 0.16 eV and, where its faces differ, a dipole correction. A relaxation had that only if the slab has a gap and its two vacuum levels differ by over 1 eV. The closed cell has the same points in the plane, and its cut was opened by lengthening its third vector, with fewer points along that as it opens, which can move the curve's tail by up to 3% of the work. All values are from plane waves to 600 eV and the PAW dataset Ir_sv_GW. Stresses were corrected for the basis's Pulay stress. Moments, parallel on each face, were tried on any d elements among the atoms that lose bonds. A magnetic state is given if it's over 4 meV lower, so where moments are just setting in, a traction can be too high by a few per cent of the peak. PBEsol, RPBE and r²SCAN+rVV10 repeated the key energies, and the traction at r²SCAN's peak, as single points on its structures, strained to their own lattices, but for r²SCAN+rVV10, which is on r²SCAN's. The other functionals had the starting moments of r²SCAN's magnetic states, and tried no others. Bader's charges are from critic2. Neighbours are listed out to 3.32 Å, or to 1.22 times the nearest one's distance if that is more, and gaps are those on the k-mesh. There is no spin–orbit coupling, zero-point motion or temperature.", "known_errors": "The main method missed its check against published measurements, most of them taken from abstracts or at second hand: Griffith's toughness was off by 64% (1.3 MPa√m) at the median of 12 measured planes of metallic crystals, and too low in 9, as plastic flow adds to the real one, and the order was right in 60% of the pairs whose measurements differ by over 30%. The plane of lowest toughness was one that is seen to cleave most readily in 36 of 47 crystals. In a sample of planes, a finer k-mesh or a thicker slab moved the work by under 1%, but by 3% where a face reconstructs deeply. Single points in a second code, our DFT code, on the same structures gave most works within 2%, and all within about 4%. With dispersion a slab still attracts its images: twice the vacuum raised such functionals' works by up to 0.013 J/m², which is 3% of a layered crystal's. A harder search of the wider cells was then added wherever a wider form competes, except in metallic elements, but such a plane may have a still lower one. The traction is that of the cut of the lowest rigid work, and on the learned potential another cut's peak is over 10% lower in 4% of planes.", "rigid_work_of_separation_J_per_m2": {"r2SCAN": 6.75, "PBEsol": 7.1, "RPBE": 5.64, "r2SCAN+rVV10": 7.66}, "relaxed_work_of_separation_J_per_m2": {"r2SCAN": 6.27, "PBEsol": 6.66, "RPBE": 5.24, "r2SCAN+rVV10": 7.16}, "agreement_on_the_lowest_work": "The methods span 1.92 J/m², or 30% of their mean size.", "peak_traction_GPa": {"r2SCAN": 41.5, "PBEsol": 43.7, "RPBE": 36.5, "r2SCAN+rVV10": 44.1}, "agreement_on_the_traction": "The methods span 7.6 GPa, or 18% of their mean size.", "opening_at_the_peak_r2SCAN_ang": 0.5, "Griffith_toughness_r2SCAN_MPa_sqrt_m": [1.97, 2.0], "stiffness_along_the_normal_r2SCAN_GPa": 689, "cut": {"bonds_broken_in_the_cell": "7 Ir–Ir of 2.72 Å", "outermost_atoms": "1 Ir on both faces", "gap_between_its_atomic_planes_ang": 1.16, "bonds_broken_per_nm2": 57.2, "rigid_work_per_broken_bond_r2SCAN_eV": 0.74}, "perfect_crystal_r2SCAN": {"space_group": "Fm-3m (225)", "conventional_cell_to_which_the_indices_refer": {"a_ang": 3.843}, "atoms": [{"element": "Ir", "neighbours_ang": "12 Ir at 2.718", "bader_charge_e": 0.0}]}, "rigid_opening_r2SCAN": {"columns": ["opening_ang", "energy_J_per_m2", "traction_GPa"], "rows": ["0 | 0.0 | -0.09", "0.15 | 0.21 | 25.4", "0.3 | 0.695 | 37.5", "0.45 | 1.293 | 41.4", "0.5 | 1.501 | 41.5", "0.6 | 1.914 | 41.0", "0.8 | 2.706 | 37.9", "1.05 | 3.596 | 33.1", "1.4 | 4.628 | 25.7", "1.9 | 5.64 | 15.0", "2.6 | 6.337 | 6.01", "3.6 | 6.656 | 1.41", "apart | 6.747 | –"]}, "starts_on_the_coarser_mesh_r2SCAN": [{"start": "the rigid cut", "work_J_per_m2": 6.27, "ended": "as the one given"}, {"start": "a shake of the best", "work_J_per_m2": 6.27}], "relaxed_slab_r2SCAN": {"work_function_eV": 5.32, "outermost_atoms_of_either_face": [{"element": "Ir", "depth_ang": 0.0, "moved_outwards_ang": -0.19, "moved_sideways_ang": 0.05, "neighbours_ang": "2 Ir at 2.594, 2 Ir at 2.606, 1 Ir at 2.644, 2 Ir at 2.718", "bader_charge_e": -0.07}, {"element": "Ir", "depth_ang": 0.9, "moved_outwards_ang": 0.07, "moved_sideways_ang": 0.02, "neighbours_ang": "2 Ir at 2.594, 1 Ir at 2.644, 2 Ir at 2.718, 2 Ir at 2.730, 2 Ir at 2.794, 1 Ir at 2.814", "bader_charge_e": 0.0}, {"element": "Ir", "depth_ang": 2.17, "moved_outwards_ang": -0.04, "moved_sideways_ang": 0.03, "neighbours_ang": "2 Ir at 2.606, 3 Ir at 2.674, 2 Ir at 2.718, 4 Ir at 2.729, 1 Ir at 2.814", "bader_charge_e": 0.03}], "structure": {"cell_ang": [[2.718, 0.0, 0.0], [1.359, 4.507, 0.0], [0.0, 0.0, 27.6]], "atoms_ang": ["Ir 1.359 -2.101 6.439", "Ir 2.718 -4.121 7.334", "Ir 4.077 -6.118 8.607", "Ir 5.435 -8.196 9.737", "Ir 6.794 -10.245 10.877", "Ir 8.153 -12.291 12.044", "Ir 9.512 -14.340 13.203", "Ir 10.871 -16.389 14.362", "Ir 12.230 -18.437 15.521", "Ir 13.589 -20.484 16.688", "Ir 14.948 -22.532 17.828", "Ir 16.306 -24.611 18.958", "Ir 17.665 -26.608 20.231", "Ir 19.024 -28.627 21.126"]}}, "run_times": ["r²SCAN relaxation of the crystal, in VASP (1 atoms): 229 s on 16 vCPUs (AMD EPYC).", "a search of cuts and their faces on the learned potential PET-MAD (14 atoms): 112 s on 16 vCPUs (Intel Xeon).", "r²SCAN relaxation of a slab, in VASP (14 atoms): 2,094 s on 16 vCPUs (AMD EPYC).", "r²SCAN trial of moments, in VASP (14 atoms): 1,711 s on 16 vCPUs (AMD EPYC).", "r²SCAN relaxation of a slab, from a shake, in VASP (14 atoms): 3,048 s on 16 vCPUs (AMD EPYC).", "r²SCAN single point of the closed cell, in VASP (14 atoms): 1,278 s on 16 vCPUs (AMD EPYC).", "r²SCAN single point of a slab, in VASP, 2 runs (14 atoms): 2,022 to 5,287 s each on 16 vCPUs (AMD EPYC).", "r²SCAN single point of a partly opened cut, in VASP, 11 runs (14 atoms): 1,872 to 4,556 s each on 16 vCPUs (AMD EPYC).", "PBEsol relaxation of the crystal, in VASP (1 atoms): 30 s on 16 vCPUs (AMD EPYC).", "PBEsol single point of the closed cell, in VASP (14 atoms): 758 s on 16 vCPUs (AMD EPYC).", "PBEsol single point of a slab, in VASP, 2 runs (14 atoms): 608 to 624 s each on 16 vCPUs (AMD EPYC).", "PBEsol single point of a partly opened cut, in VASP (14 atoms): 878 s on 16 vCPUs (AMD EPYC).", "RPBE relaxation of the crystal, in VASP (1 atoms): 33 s on 16 vCPUs (AMD EPYC).", "RPBE single point of the closed cell, in VASP (14 atoms): 629 s on 16 vCPUs (AMD EPYC).", "RPBE single point of a slab, in VASP, 2 runs (14 atoms): 721 to 1,054 s each on 16 vCPUs (AMD EPYC).", "RPBE single point of a partly opened cut, in VASP (14 atoms): 766 s on 16 vCPUs (Intel Xeon).", "r²SCAN+rVV10 single point of the closed cell, in VASP (14 atoms): 1,216 s on 16 vCPUs (AMD EPYC).", "r²SCAN+rVV10 single point of a slab, in VASP, 2 runs (14 atoms): 1,612 to 1,980 s each on 16 vCPUs (AMD EPYC, Intel Xeon).", "r²SCAN+rVV10 single point of a partly opened cut, in VASP (14 atoms): 2,265 s on 16 vCPUs (AMD EPYC).", "a search of faces in a wider cell on the learned potential PET-MAD, 3 runs (28 to 56 atoms): 211 to 769 s each on 16 vCPUs (AMD EPYC).", "r²SCAN phonons and stiffness of the unstrained crystal, in VASP (32 atoms): 2,692 s on 32 vCPUs (AMD EPYC)."]}